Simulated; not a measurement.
{"material": "amorphous SiO₂/largely crystalline HfO₂ with an oxide layer of 75% La and 25% Ac", "family": "dipole layers between amorphous silica and largely crystalline hafnia", "design": {"dopant": "Ac", "codopant": "La", "share": 75}, "added_cations_1e14_per_cm2": {"Ac": 1.81, "La": 5.44}, "method": "Learned potentials made this structure. NEP89 quenched the two films, and PET-MAD relaxed them, and then, with every mass set to 25 u, melted the middle of the stack at 5000 K, held it at 3200 K for 4.5 ps, cooled it to 1400 K in 9 ps and then to 100 K, and relaxed it. r²SCAN at 500 eV (PAW, Γ point, dipole correction) then relaxed it for up to 12 steps, towards 0.12 eV/Å. Atoms tagged 0 stayed where the potentials put them, and those tagged 2 moved as one body. The undoped stacks' and crystalline oxides' values were calculated beforehand in the DFT code, with the same PAW files. A threshold shift is the vacuum step of a blank, which is the same stack with a layer of HfO₂, less this stack's.", "check_against_measurements": "This method missed its check: for six elements, differences between mean shifts were 0.32 V off, where 0.25 was allowed and predicting no change gives 0.44. That supports a large change's direction, and not its size. The other quantities are unchecked. No measured shift was compared for Ac.", "limits": "There is no silicon channel, gate metal or fixed charge, and the layer was put at the interface by hand. The potentials have no explicit long-range electrostatics. PET-MAD's energies favour large dipoles more than r²SCAN's do, so it probably exaggerates differences between layers. The slab's free faces can set its gap. The melt's height is fixed by an assumed volume for each oxide, which the added thickness mostly repeats.", "note": "This is one small glass. Its step scatters from glass to glass by 0.6 to 1.2 V, depending on the layer, so only the mean of many is a prediction. A state's shares are as the DFT code divides it among the atoms, and another division would give other shares.", "zero_of_the_shifts": "The blank only adds HfO₂ to HfO₂, which should shift nothing, yet its vacuum step lies 0.26 ± 0.05 V from that of the stack with no layer, for an unknown cause. So the zero of these shifts is unsure by about that much, and those from the blank were mostly more negative than the measured ones.", "threshold_shift_of_all_cells_V": {"mean": -0.598, "standard_error": 0.068, "cells": 128, "mean_from_the_stack_with_no_layer": -0.333}, "r2SCAN": {"vacuum_step_hafnia_less_silica_eV": -1.439, "slab_gap_eV": 3.844, "highest_filled_state_shares": {"O": 0.89, "Si": 0.01, "Hf": 0.01, "Ac": 0.05, "La": 0.04}, "lowest_empty_state_shares": {"O": 0.38, "Si": 0.0, "Hf": 0.57, "Ac": 0.0, "La": 0.05}, "threshold_shift_V": -0.415, "largest_force_left_eV_per_angstrom": 0.097, "dopants": {"Ac": {"effective_coordination_number": 5.78, "oxygen_bond_angstrom": 2.525, "share_of_its_oxygens_on_Si": 0.46, "share_of_its_oxygens_on_Hf": 0.54}, "La": {"effective_coordination_number": 5.88, "oxygen_bond_angstrom": 2.463, "share_of_its_oxygens_on_Si": 0.28, "share_of_its_oxygens_on_Hf": 0.72}}, "Si_O_Si_bridges": 44, "oxygens_on_one_Si": 8, "O_O_bonds": 0}, "structure_from_the_learned_potentials": {"cell_angstrom": [10.5, 10.5, 30.0], "elements": "O O O O O O O O O O Si O O Si O Si O Si Si Si O O Si O Si Si O O O O O O O O O Si Si Si Si O O O O Si Si Si Si O O O O O O Si O Si Si Si O Si Si O O O Si O O O O O O O Hf O O Hf O O O Hf Hf O Hf O Hf Hf Hf Hf O Hf O O Hf O O O Hf Hf Hf O O O O O O O O O O O O Hf Hf O Hf Hf O O O Hf O O Hf O O O O O Hf O O O O O O Hf O O Hf O O O O Hf Ac O O O O O O O O O La La La Ac La La La O O O", "tags": "00000010100110011001011100111000000101111111001101010010101110101011111111121122221111221121212211222221111222121122121111112121212212212211222211111111111111111111", "positions_angstrom": [[5.554, 1.892, 6.4], [6.562, 4.452, 5.892], [10.26, 9.547, 7.837], [0.335, 1.472, 8.956], [4.855, 10.169, 7.764], [3.696, 0.195, 5.424], [8.559, 4.741, 12.146], [0.95, 10.071, 5.511], [8.87, 7.035, 13.153], [6.982, 8.707, 7.865], [5.445, 3.518, 6.694], [1.599, 1.429, 16.416], [4.8, 0.08, 12.157], [2.313, 3.588, 6.328], [0.058, 5.784, 8.103], [3.449, 7.509, 9.839], [3.398, 8.324, 18.3], [0.138, 5.9, 6.488], [1.889, 1.726, 8.56], [1.051, 5.37, 14.713], [4.656, 7.613, 8.67], [3.366, 8.929, 10.647], [1.988, 8.125, 14.005], [8.009, 3.754, 9.782], [2.177, 0.62, 5.884], [10.296, 10.442, 9.166], [6.714, 2.878, 11.966], [3.445, 8.586, 13.378], [9.174, 2.211, 11.63], [8.821, 9.131, 5.807], [3.919, 3.954, 6.236], [5.776, 3.847, 8.284], [0.394, 7.495, 6.139], [2.238, 0.575, 7.492], [6.264, 9.827, 5.624], [6.166, 9.733, 11.643], [7.304, 8.705, 6.252], [3.482, 9.616, 12.129], [0.826, 5.869, 9.578], [5.147, 7.153, 15.968], [8.888, 0.134, 9.956], [6.201, 5.562, 10.272], [1.781, 3.976, 15.084], [2.583, 3.403, 10.765], [7.601, 5.665, 6.334], [6.919, 4.729, 9.088], [8.82, 0.638, 11.501], [6.134, 8.334, 12.354], [7.612, 5.646, 7.957], [2.006, 7.003, 9.303], [9.173, 5.46, 5.888], [10.022, 10.476, 12.414], [2.057, 3.175, 7.875], [10.387, 9.056, 6.295], [0.68, 9.57, 10.24], [5.102, 0.3, 6.28], [4.916, 5.302, 11.221], [5.566, 8.991, 8.63], [1.574, 4.496, 10.103], [0.78, 9.614, 11.847], [8.075, 3.415, 11.381], [7.103, 7.134, 5.797], [3.868, 6.484, 10.99], [1.957, 2.213, 5.462], [9.679, 5.923, 12.329], [1.336, 4.87, 5.978], [6.005, 9.595, 10.049], [5.257, 5.196, 12.785], [2.333, 3.028, 12.299], [10.297, 6.247, 10.799], [2.682, 1.967, 9.947], [7.407, 0.168, 12.088], [5.325, 8.678, 17.235], [3.428, 3.422, 17.563], [6.765, 1.219, 19.089], [1.353, 7.202, 23.044], [4.424, 10.299, 16.611], [3.315, 1.552, 14.559], [8.352, 5.836, 24.52], [10.103, 4.537, 24.148], [4.855, 1.953, 23.047], [4.855, 5.834, 24.516], [10.103, 0.966, 20.359], [8.506, 2.05, 20.952], [9.956, 8.343, 19.946], [7.517, 3.047, 19.451], [6.601, 9.786, 24.146], [6.605, 4.54, 24.147], [9.789, 1.279, 18.464], [6.078, 10.471, 20.515], [6.601, 8.313, 22.754], [1.043, 9.755, 20.061], [1.352, 1.951, 23.048], [1.442, 1.765, 20.949], [1.351, 8.642, 24.569], [8.351, 0.584, 24.523], [6.72, 6.029, 20.29], [10.255, 5.344, 20.461], [10.101, 9.788, 24.147], [3.104, 3.063, 22.762], [10.103, 3.063, 22.76], [8.35, 8.643, 24.566], [4.856, 3.393, 24.573], [2.118, 6.605, 14.525], [4.332, 9.429, 20.597], [5.009, 6.94, 20.926], [7.316, 8.849, 16.604], [4.849, 0.584, 24.519], [10.103, 8.313, 22.757], [3.103, 8.314, 22.757], [8.303, 3.674, 17.725], [8.352, 7.201, 23.041], [2.882, 0.289, 20.443], [8.375, 4.67, 20.393], [4.852, 7.202, 23.042], [3.104, 4.537, 24.149], [0.859, 4.033, 19.588], [1.353, 5.832, 24.517], [5.494, 2.821, 15.751], [7.722, 2.989, 15.923], [1.012, 8.227, 12.639], [1.217, 7.094, 20.812], [3.777, 1.7, 16.477], [9.572, 2.827, 15.263], [8.354, 3.394, 24.573], [8.706, 9.929, 20.225], [10.1, 5.784, 22.561], [9.738, 8.949, 17.997], [8.353, 1.951, 23.048], [3.01, 1.012, 18.657], [1.352, 3.391, 24.576], [3.095, 0.535, 22.562], [9.974, 6.537, 18.92], [3.103, 5.786, 22.562], [10.098, 0.535, 22.563], [3.254, 7.353, 20.009], [4.852, 8.642, 24.57], [6.6, 0.536, 22.562], [8.05, 10.3, 17.925], [5.882, 4.168, 19.682], [1.35, 0.583, 24.521], [6.604, 5.786, 22.559], [6.605, 3.064, 22.759], [3.101, 9.789, 24.147], [8.64, 6.734, 16.877], [3.444, 5.689, 19.092], [0.074, 5.644, 15.981], [8.423, 7.218, 20.91], [7.181, 5.042, 15.62], [4.707, 1.542, 20.891], [1.443, 9.108, 15.139], [7.687, 1.106, 16.532], [4.145, 3.928, 10.774], [6.422, 9.267, 18.925], [3.286, 3.537, 19.843], [6.635, 6.764, 13.847], [5.043, 5.119, 17.023], [4.772, 2.7, 13.174], [1.087, 1.955, 13.997], [1.568, 9.795, 17.292], [0.474, 3.332, 17.178], [6.625, 6.478, 18.38], [0.342, 5.231, 13.247], [2.107, 0.02, 12.252]]}, "structure_after_r2SCAN": {"cell_angstrom": [10.5, 10.5, 30.0], "elements": "O O O O O O O O O O Si O O Si O Si O Si Si Si O O Si O Si Si O O O O O O O O O Si Si Si Si O O O O Si Si Si Si O O O O O O Si O Si Si Si O Si Si O O O Si O O O O O O O Hf O O Hf O O O Hf Hf O Hf O Hf Hf Hf Hf O Hf O O Hf O O O Hf Hf Hf O O O O O O O O O O O O Hf Hf O Hf Hf O O O Hf O O Hf O O O O O Hf O O O O O O Hf O O Hf O O O O Hf Ac O O O O O O O O O La La La Ac La La La O O O", "tags": "00000010100110011001011100111000000101111111001101010010101110101011111111121122221111221121212211222221111222121122121111112121212212212211222211111111111111111111", "positions_angstrom": [[5.554, 1.892, 6.4], [6.562, 4.452, 5.892], [10.26, 9.547, 7.837], [0.335, 1.472, 8.956], [4.855, 10.169, 7.764], [3.696, 0.195, 5.424], [8.632, 4.751, 12.107], [0.95, 10.071, 5.511], [9.041, 6.964, 13.249], [6.982, 8.707, 7.865], [5.445, 3.518, 6.694], [1.773, 1.311, 16.4], [4.822, 0.099, 12.088], [2.313, 3.588, 6.328], [0.058, 5.784, 8.103], [3.441, 7.518, 9.81], [3.69, 8.191, 18.178], [0.138, 5.9, 6.488], [1.889, 1.726, 8.56], [1.291, 5.244, 14.531], [4.656, 7.613, 8.67], [3.373, 8.958, 10.575], [2.082, 8.031, 13.859], [8.004, 3.742, 9.774], [2.177, 0.62, 5.884], [10.296, 10.442, 9.166], [6.806, 2.895, 12.032], [3.509, 8.596, 13.282], [9.234, 2.196, 11.585], [8.821, 9.131, 5.807], [3.919, 3.954, 6.236], [5.776, 3.847, 8.284], [0.394, 7.495, 6.139], [2.238, 0.575, 7.492], [6.264, 9.827, 5.624], [6.195, 9.754, 11.616], [7.304, 8.705, 6.252], [3.512, 9.642, 12.051], [0.841, 5.868, 9.563], [5.37, 7.019, 15.83], [8.887, 0.116, 9.944], [6.198, 5.577, 10.259], [2.06, 3.872, 14.893], [2.594, 3.394, 10.732], [7.601, 5.665, 6.334], [6.919, 4.729, 9.088], [8.844, 0.629, 11.485], [6.207, 8.35, 12.312], [7.612, 5.646, 7.957], [2.011, 6.998, 9.263], [9.173, 5.46, 5.888], [10.034, 10.411, 12.38], [2.057, 3.175, 7.875], [10.387, 9.056, 6.295], [0.698, 9.553, 10.195], [5.102, 0.3, 6.28], [4.893, 5.321, 11.188], [5.566, 8.991, 8.63], [1.574, 4.489, 10.085], [0.799, 9.568, 11.794], [8.136, 3.412, 11.371], [7.103, 7.134, 5.797], [3.848, 6.506, 10.976], [1.957, 2.213, 5.462], [9.788, 5.89, 12.317], [1.336, 4.87, 5.978], [6.039, 9.617, 10.024], [5.24, 5.209, 12.746], [2.344, 2.977, 12.247], [10.324, 6.274, 10.779], [2.71, 1.955, 9.919], [7.422, 0.204, 12.073], [5.561, 8.563, 17.068], [3.544, 3.342, 17.426], [7.032, 1.148, 18.936], [1.68, 7.063, 22.877], [4.576, 10.138, 16.455], [3.459, 1.375, 14.51], [8.68, 5.697, 24.353], [10.43, 4.398, 23.982], [5.182, 1.814, 22.88], [5.182, 5.694, 24.349], [10.382, 0.855, 20.218], [8.794, 1.921, 20.829], [10.221, 8.264, 19.714], [8.019, 2.886, 19.16], [6.928, 9.647, 23.979], [6.933, 4.401, 23.98], [9.832, 1.463, 18.441], [6.38, 10.389, 20.345], [6.929, 8.174, 22.587], [1.311, 9.672, 19.816], [1.679, 1.812, 22.882], [1.754, 1.634, 20.778], [1.679, 8.503, 24.402], [8.678, 0.445, 24.357], [7.051, 5.84, 20.079], [10.573, 5.309, 20.272], [10.428, 9.648, 23.98], [3.431, 2.924, 22.596], [10.43, 2.924, 22.594], [8.677, 8.504, 24.399], [5.184, 3.254, 24.407], [2.314, 6.504, 14.304], [4.642, 9.304, 20.462], [5.366, 6.797, 20.768], [7.513, 8.822, 16.393], [5.177, 0.445, 24.352], [10.43, 8.174, 22.59], [3.43, 8.175, 22.59], [8.63, 3.715, 17.43], [8.68, 7.062, 22.875], [3.186, 0.15, 20.277], [8.739, 4.525, 20.174], [5.179, 7.063, 22.876], [3.431, 4.398, 23.982], [1.178, 3.971, 19.456], [1.681, 5.693, 24.35], [5.653, 2.741, 15.705], [7.996, 2.967, 15.685], [1.076, 8.16, 12.526], [1.543, 6.997, 20.65], [3.999, 1.595, 16.39], [9.825, 2.764, 15.048], [8.681, 3.255, 24.407], [8.967, 9.826, 20.063], [10.427, 5.645, 22.395], [9.962, 8.951, 17.796], [8.68, 1.812, 22.882], [3.407, 0.903, 18.523], [1.68, 3.252, 24.41], [3.423, 0.396, 22.396], [10.293, 6.48, 18.688], [3.43, 5.647, 22.396], [10.426, 0.396, 22.397], [3.593, 7.224, 19.886], [5.18, 8.502, 24.403], [6.927, 0.396, 22.396], [8.244, 10.244, 17.711], [6.306, 4.011, 19.378], [1.677, 0.444, 24.354], [6.932, 5.646, 22.392], [6.933, 2.925, 22.593], [3.429, 9.65, 23.98], [8.91, 6.692, 16.602], [3.817, 5.564, 18.98], [0.369, 5.516, 15.841], [8.775, 7.063, 20.729], [7.36, 4.952, 15.396], [4.997, 1.424, 20.745], [1.486, 8.94, 15.03], [7.924, 1.099, 16.36], [4.146, 3.946, 10.722], [6.654, 9.226, 18.72], [3.589, 3.395, 19.707], [6.724, 6.704, 13.736], [5.329, 4.971, 16.928], [4.795, 2.731, 13.156], [1.208, 1.791, 13.935], [1.912, 9.639, 17.128], [0.796, 3.342, 17.054], [6.919, 6.453, 18.224], [0.486, 5.135, 13.12], [2.109, -0.004, 12.2]]}, "run_times": ["melt and quench of 2 cells with the learned potential PET-MAD, 64 runs (164 atoms): 1,995 to 6,386 s each on 4 vCPUs (AMD EPYC, Intel Xeon).", "r²SCAN relaxation, 128 runs (164 atoms): 280 to 3,078 s each on 16 vCPUs (AMD EPYC, Intel Xeon).", "HSE06 single point, 4 runs (164 atoms): 790 to 1,304 s each on 16 vCPUs (AMD EPYC, Intel Xeon)."]}